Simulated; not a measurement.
{"formula": "Ti3AlC2", "space_group": "P6_3/mmc", "property": "relaxed structure and ground state", "method": {"name": "B3LYP", "program": "dft", "in_general": "The crystal is relaxed with density functional theory in a plane-wave PAW code, using B3LYP, a hybrid functional that was fitted to molecules, with a fifth of exact exchange, with spin. DFT starts from a learned potential's guess (PET-MAD or PET-OMat) where that lies near the starting structure, and from the starting structure too where the guess goes far. A few collinear magnetic orders are tried wherever a moment survives, and the relaxation keeps the starting symmetry unless such an order lowers it. All this is at 0 K, for perfectly ordered crystals, without zero-point energy, spin–orbit coupling, a Hubbard U or long-range dispersion forces. Here r²SCAN relaxes each crystal first and searches its magnetic orders. B3LYP then relaxes it again on a coarser k-mesh, and its energy is corrected to the usual mesh by the change that r²SCAN shows between the two. In HSE06, where we tested it, that leaves an error of about 2 meV per atom in an insulator, and up to 20 in a metal. Where both functionals give a crystal no moments and a gap of over 0.15 eV, and r²SCAN shows that the coarser mesh displaces its structure, that is corrected in the same way."}, "notes": ["B3LYP began from r²SCAN's result, and ran on a coarser k-mesh. Its energy is corrected to the usual mesh by the change that r²SCAN shows between the two, which in a metal leaves it uncertain by 5 to 20 meV per atom."], "structure": {"cell": {"a": 3.086, "c": 18.607}, "sites": [["Ti", "2a", 0, 0, 0], ["Ti", "4f", "1/3", "2/3", 0.1273], ["Al", "2b", 0, 0, 0.25], ["C", "4f", "1/3", "2/3", 0.5699]], "relaxed_in": "B3LYP", "starting_structure": "a calculated one from the Materials Project", "before_relaxation": {"space_group": "P6_3/mmc", "cell": {"a": 3.072, "c": 18.624}, "sites": [["Ti", "2a", 0, 0, 0], ["Ti", "4f", "1/3", "2/3", 0.1274], ["Al", "2b", 0, 0, 0.25], ["C", "4f", "1/3", "2/3", 0.5695]]}}, "values": {"volume_Å3_per_atom": 12.79, "density_g_per_cm3": 4.21, "band_gap_eV": 0.0, "magnetic_order": "none"}, "notes_on_the_results": {"notes": ["Relaxed Ti₃AlC₂: space group P6_3/mmc, 12 atoms in the primitive cell, 12.79 Å³ per atom, 4.21 g/cm³", "Neighbours: Ti1 has 6 C at 2.21 Å and 12 Ti (6 at 2.96 and 6 at 3.09 Å) [TiC₆ octahedron]. Ti2 has 3 C at 2.08 Å, 3 Al at 2.90 Å and 9 Ti (3 at 2.96 and 6 at 3.09 Å). Al has 6 Ti at 2.90 Å and 6 Al at 3.09 Å [anticuboctahedron]. C has 6 Ti (3 at 2.08 and 3 at 2.21 Å) [CTi₆ octahedron, angles 88 to 96°].", "Formation energy: −0.885 eV per atom, from hcp Ti (space group P6_3/mmc), fcc Al (space group Fm-3m) and graphite (space group P6_3/mmc).", "Magnetism: no moments. No lower state with moments came from a search in r²SCAN, or from a start with high spins in B3LYP.", "r²SCAN had relaxed the crystal to 12.67 Å³ per atom.", "Band gap (B3LYP): none, so it is a metal."]}, "run_times": {"this_calculation": ["r²SCAN single point, 7 runs (12 atoms): from 4 s (128 k-points) to 47 s (128 k-points, spin-polarised) on 4 vCPUs, summing to 1.8 min.", "r²SCAN relaxation (12 atoms, 288 k-points, 6 steps): 18 s on 16 vCPUs (Intel Xeon).", "B3LYP single point, 3 runs (12 atoms, 128 k-points): from 27 s to 2.0 min (spin-polarised) on 16 vCPUs (AMD EPYC), summing to 3.9 min.", "B3LYP relaxation (12 atoms, 128 k-points, 4 steps): 92 s on 16 vCPUs (AMD EPYC).", "Together these used 99 vCPU-minutes."]}}